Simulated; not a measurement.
{"formula": "C11H11ClN2O3", "space_group": "P-1", "property": "orbital make-up of the electronic states", "method": {"name": "r²SCAN+rVV10, with Löwdin's projections of the states", "program": "our DFT code", "known_error": "In our tests on 61 crystals, our DFT code and VASP agreed within 0.05 eV on a centre and 1 point on a share nine times in ten, but another choice of orbitals often changes a share by 10 to 60% of itself, and typically moves a centre by 0.1 eV, or by 0.3 for an early metal's d and 0.7 for a metal's p."}, "notes": ["Our DFT code projects the states on free atoms' orbitals, made orthogonal by Löwdin's method, and our own script averages over energy, so counts and shares are approximate.", "A shell's centre is the mean energy of the middle 80% of its filled states, over all its element's atoms, and its marks are the means around their 10% and 90% points. Its count includes its share of the bonds, so a formally empty shell has one too.", "What a shell has below the lowest energy that is counted, as in the 2s bands of N, O and F, is left out, so its count can be short.", "Energies are from the valence-band top, and states are counted down to −12 eV. A shell may have gaps between its marks, so its centre is a mean and needn't be a level. Weight in a distant band can pull a mark far out, and the centre too.", "The shares of the highest filled and the lowest empty state are means over any states that are degenerate with them. Those within 0.3 eV can differ, since a flatter band nearby can outweigh that state.", "The rest of the states lies in shells that aren't named, such as most elements' outer s, or in no orbital, as between the atoms.", "The remaining notes are on the crystal's structure and ground state.", "In a crystal of molecules, the gap in r²SCAN+rVV10 was typically 35 to 45% narrower than by G₀W₀ in our tests."], "caution": "The crystal's structure or ground state is in some doubt; see the notes after the results.", "values": {"filled_shells": {"C 2p": {"electrons_per_atom": 2.6, "centre_eV": -5.33, "lower_mark_eV": -9.1, "upper_mark_eV": -1.4}, "H 1s": {"electrons_per_atom": 0.7, "centre_eV": -5.52, "lower_mark_eV": -9.0, "upper_mark_eV": -2.7}, "O 2p": {"electrons_per_atom": 4.1, "centre_eV": -5.02, "lower_mark_eV": -8.9, "upper_mark_eV": -1.4}, "N 2p": {"electrons_per_atom": 3.5, "centre_eV": -4.1, "lower_mark_eV": -9.8, "upper_mark_eV": -1.7}, "Cl 3p": {"electrons_per_atom": 5.1, "centre_eV": -3.2, "lower_mark_eV": -6.2, "upper_mark_eV": -2.1}}, "shares_within_0.3_eV_of_the_valence_band_top_percent": {"C 2p": 68, "O 2p": 26, "H 1s": 3, "N 2p": 2, "the rest": 1}, "shares_within_0.3_eV_of_the_conduction_band_bottom_percent": {"C 2p": 64, "N 2p": 21, "O 2p": 8, "H 1s": 1, "Cl 3p": 1, "the rest": 4}, "shares_of_the_highest_filled_state_percent": {"C 2p": 67, "O 2p": 28, "H 1s": 3, "N 2p": 1, "the rest": 1}, "shares_of_the_lowest_empty_state_percent": {"C 2p": 69, "N 2p": 19, "O 2p": 5, "Cl 3p": 1, "H 1s": 1, "the rest": 5}}, "structure": {"cell": {"a": 7.387, "b": 8.297, "c": 9.36, "alpha": 82.67, "beta": 75.97, "gamma": 71.91}, "sites": [["C", "2i", 0.0283, 0.1377, 0.1688], ["C", "2i", 0.0287, 0.9826, 0.7269], ["C", "2i", 0.0674, 0.6889, 0.8174], ["C", "2i", 0.181, 0.9258, 0.6063], ["C", "2i", 0.2191, 0.6355, 0.6967], ["C", "2i", 0.2406, 0.0502, 0.4951], ["C", "2i", 0.252, 0.4613, 0.3444], ["C", "2i", 0.2603, 0.2813, 0.3859], ["C", "2i", 0.2761, 0.7538, 0.5897], ["C", "2i", 0.2688, 0.3467, 0.7865], ["C", "2i", 0.2857, 0.9253, 0.0344], ["H", "2i", 0.0433, 0.883, 0.2645], ["H", "2i", 0.0186, 0.6006, 0.9016], ["H", "2i", 0.1056, 0.5448, 0.3833], ["H", "2i", 0.1164, 0.3502, 0.8008], ["H", "2i", 0.1939, 0.8486, 0.0238], ["H", "2i", 0.2963, 0.3687, 0.8908], ["H", "2i", 0.352, 0.8768, 0.1296], ["H", "2i", 0.3539, 0.495, 0.3935], ["H", "2i", 0.3626, 0.224, 0.7481], ["H", "2i", 0.3944, 0.7115, 0.4959], ["H", "2i", 0.3981, 0.9212, 0.9344], ["O", "2i", 0.1751, 0.0996, 0.0486], ["O", "2i", 0.3178, 0.4698, 0.674], ["O", "2i", 0.3872, 0.1603, 0.3009], ["N", "2i", 0.1647, 0.2231, 0.5059], ["N", "2i", 0.3734, 0.0054, 0.3742], ["Cl", "2i", 0.3237, 0.5002, 0.1499]], "relaxed_in": "r²SCAN+rVV10", "starting_structure": "a measured one from the Crystallography Open Database"}, "ground_state": {"method": "r²SCAN+rVV10", "program": "our DFT code", "energy_above_hull_meV_per_atom": 345, "magnetic_order": "none"}, "notes_on_the_results": {"notes": ["The remaining notes are on the crystal's structure and ground state.", "Its volume ends 8% smaller and its cell's a ends 6% shorter than in the measured structure from which it began. The calculation leaves out thermal and zero-point expansion."]}, "run_times": {"this_property": ["Our DFT code, r²SCAN+rVV10 single point with density of states (56 atoms, 48 k-points, 336-point k-mesh for the density of states): 97 s on 16 vCPUs (AMD EPYC)."]}}